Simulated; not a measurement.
{"formula": "NiPt", "space_group": "Pmma", "property": "magnetic moments under pressure", "method": {"name": "r²SCAN, from cells of slightly less and more volume with the shape and atoms relaxed, at 0 K", "program": "dft", "known_error": "In our tests of r²SCAN on three strongly magnetic metals, the net moment's fall with pressure was within 12% of the measured one in two of them, but three times too small in YFe₂, and in 29 crystals whose d ln m/d ln V was 1 or more, another meta-GGA found no magnetic order in half, and typically differed by a factor of two in the rest."}, "notes": ["The values leave out spin–orbit coupling.", "The remaining notes are on the crystal's structure and ground state.", "r²SCAN can give a metal moments that are too large, or that the real one lacks, and can choose the wrong order."], "caution": "The crystal's structure or ground state is in some doubt; see the notes after the results.", "structure": {"cell": {"a": 4.314, "b": 2.732, "c": 4.468}, "sites": [["Ni", "2e", 0.25, 0, 0.188], ["Pt", "2f", 0.25, 0.5, 0.6941]], "relaxed_in": "r²SCAN", "starting_structure": "a calculated one from the Alexandria database"}, "values": {"log_moment_slope_with_log_volume": 0.81, "hydrostatic_bulk_modulus_GPa": 219}, "ground_state": {"method": "r²SCAN", "program": "dft", "energy_above_hull_meV_per_atom": 38, "magnetic_order": "ferromagnetic"}, "notes_on_the_results": {"notes": ["With 2% less and more volume (steps of 0.02 in ln V), and the shape and atoms relaxed, in the same magnetic order, the pressure changes by +4.65 and −4.12 GPa, which is a bulk modulus of 219 GPa. Each 1% of volume changes a by 0.34%, b by 0.27% and c by 0.39%.", "The integral of the spin density's size, which is 0.77 μB per atom, changes by −1.62% when squeezed and by +1.60% when stretched, so d ln m/d ln V is 0.81. The net moment changes by −0.020 and +0.021 μB per formula unit.", "The remaining notes are on the crystal's structure and ground state.", "The crystal lies 38 meV per atom above another structure of this formula, one from the Materials Project in space group P4/mmm."]}, "run_times": {"this_property": ["r²SCAN relaxation in a fixed cell, 8 runs (4 atoms, 3,960 k-points, spin-polarised): from 26 s to 48 s (both of those: 3 steps) on 16 vCPUs (AMD EPYC), summing to 4.5 min."]}}